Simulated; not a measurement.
{"formula": "Tl3F4", "space_group": "R-3m", "property": "Bader charges", "method": {"name": "r²SCAN, with Bader's analysis of the density", "program": "our DFT code", "known_error": "In our tests on over 100 crystals, our DFT code's and VASP's mean charges of an element differed by 0.01 e in the median, and by about 0.3 e at most, in perchlorates, where our DFT code's match a calculation with all the electrons."}, "notes": ["Sites are numbered by element in the order of the structure's list, and are given only where an element's atoms differ by 0.05 e or more.", "A Bader charge is not an oxidation state: in a salt it's usually smaller, and in an alloy it also counts how the atoms share the space.", "Our own script averages the atoms' charges, and gives any maximum of the density on a bond between two like atoms of a non-metal or metalloid to those atoms.", "The values leave out spin–orbit coupling.", "The remaining notes are on the crystal's structure and ground state.", "The gap of a halide in r²SCAN is typically 25 to 35% too narrow, by our tests."], "values": {"mean_charges_e": {"Tl": 1.03, "F": -0.77}, "charges_of_unlike_sites_e": {"Tl1": 1.9, "Tl2": 0.85, "Tl3": 0.86, "F1": -0.81, "F2": -0.76}, "mean_basin_volumes_Å3": {"Tl": 31.0, "F": 17.4}}, "structure": {"cell": {"a": 7.746, "c": 18.89}, "sites": [["Tl", "3a", 0, 0, 0], ["Tl", "6c", 0, 0, 0.3747], ["Tl", "9d", 0.5, 0, 0.5], ["F", "6c", 0, 0, 0.2487], ["F", "18h", 0.1326, 0.8674, 0.0672]], "relaxed_in": "r²SCAN", "starting_structure": "a calculated one from the Alexandria database"}, "ground_state": {"method": "r²SCAN", "program": "our DFT code", "energy_above_hull_meV_per_atom": 57, "magnetic_order": "none"}, "run_times": {"this_property": ["Our DFT code, r²SCAN single point with Bader charges (14 atoms, 5×5×5 k-mesh): 14 s on 4 vCPUs (Intel Xeon)."]}}